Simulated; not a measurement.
{"property": "XPS core-level shifts at a defect", "host": "monoclinic HfO₂", "formula": "HfO2", "space_group": "P2_1/c", "defect": "In on a site of Hf next to Si on a site of Hf", "symbol": "In_Hf–Si_Hf(-1)", "charge": -1, "series": ["Core-level shifts of In in monoclinic HfO₂", "Core-level shifts of Si in monoclinic HfO₂", "Core-level shifts of the host's atoms around a guest on a site of Hf next to Si on a site of Hf in monoclinic HfO₂"], "method": "Every value is calculated by DFT, and not measured, in the plane-wave PAW program VASP 6.6.1. The cell has 144 sites, on a lattice from r²SCAN in our DFT code, with one mean-value k-point, a cutoff of 410 eV and the PAW files Hf_sv_GW, In_d, O and Si_GW. The start is the lowest state of this charge in an earlier search of many sites, shapes and spins, in r²SCAN and HSE06. Its relaxation is in the meta-GGA r²SCAN, as a closed shell. That state's bonds, charges and core levels are used to choose at most three atoms, within 5.5 Å of the defect. On that structure, r²SCAN, the screened hybrid HSE06 and the GGA PBEsol give each one's binding energy as the difference of two total energies (ΔSCF), without and with a whole core hole. Its electron leaves the cell, the valence electrons relax, and the atoms and the other core electrons are held. The hole has no spin, and there is no spin–orbit coupling. Such an energy holds a constant of the PAW file, so only its shift is given, from a reference in the same supercell. Our own code aligns each cell with the perfect one by its far atoms' core levels, and takes out the potential of a charged defect's images, as Kumagai and Oba's point charges (Phys. Rev. B 89, 195205) in the crystal's calculated static permittivity. Bader charges are from critic2, with the smooth valence density summed in the whole density's basins, so they can differ from all-electron ones. The warm-ups start from neutral atoms' density, which in a charged cell draws a harmless warning from VASP's mixer (BRMIX).", "definitions": "A positive shift is to a higher binding energy. It's that between two peaks of one sample, with one Fermi level, in the limit of few defects. A defect that moves the Fermi level also moves all the peaks together, which isn't counted. A charged defect's own potential is counted, with no screening by free carriers or by a nearby defect of the other sign. The initial-state part is from the Kohn–Sham core level in the ground state, and the screening part is the rest, which is negative where the electrons screen the hole better than at the reference. The final state is the one that an SCF with a closed shell reached, and there are no satellites, widths or intensities. Few atoms lie beside a dilute defect, so a shift doesn't show that its peak could be seen. A small v is a vacancy.", "lab_check": "This method missed its lab check, whose mark was a mean miss of 25%. On 36 shifts of a host's atom with one or two known bonds changed, r²SCAN's mean miss was 0.63 eV, or 56% of the measured shifts' mean size (59% in HSE06 and 52% in PBEsol). Of the 34 that were measured at 0.3 eV or more, it gave 33 the right sign and 1 almost no shift, but it gave the smaller shift of Si–H in silicon the wrong sign. All are lines of O, C, Si, Ge or As, so no metal's line was checked, and none was measured at a lone defect in a bulk crystal. They are of the same bond at a surface, at an interface or in a film, where its strain, screening and charge differ. Our shift was too large in 13 of the 14 where our defect was charged (mostly O–H), and too small in 15 of the 22 where it was neutral. On 6 shifts between two forms of a guest, mostly in heavily doped or implanted samples, r²SCAN's mean miss was 2.55 eV (89%), with every sign right. Most of that miss is from two shifts in SiO₂ between forms of opposite charge, which it made about 2.5 times too large.", "known_error": "In our tests in r²SCAN, a cell about twice as large moved 35 shifts at 16 charged defects by a mean 0.02 eV (1.5% of their mean size) and at most 0.08, and 12 shifts at 6 neutral ones by a mean 0.04 eV (6%) and at most 0.15, at a deep defect in silicon. A cutoff of 600 eV with harder PAW files for the light elements moved 20 shifts by a mean 0.01 eV (0.7%). Like atoms' core levels in the perfect cells differ by up to 0.04 eV, and mostly by under 0.01, so a shift of under 0.1 eV means little. Searching 61 defects again, with three times the random moves, found a lower state at 7 of their 183 stable charges (4%).", "notes": ["In our tests on a few gas molecules, the frozen core of this PAW file for Si made Si 2p shifts about 10% larger than all-electron ΔSCF's in PySCF with bonds to F or Cl, and about 20% with bonds to O."], "lines": [{"line": "In 3d", "atom": "In1", "which": "the defect's own In", "neighbours_in_r²SCAN": "7 O at 2.08 to 2.39 Å", "Bader_charge_in_r²SCAN_e": 2.0, "against": "the line of In_Hf(-1) in the same crystal", "shift_eV": {"r²SCAN": 0.39, "HSE06": 0.4, "PBEsol": 0.34}, "agreement_between_methods": "The three methods agree on the sign. They span 0.06 eV, or 16% of their mean size.", "parts_in_r²SCAN_eV": {"initial_state": 0.38, "screening": 0.01}, "alignment_and_images_included_in_r²SCAN_eV": -0.04, "reference_sites_in_r²SCAN": [{"neighbours": "7 O at 2.10 to 2.39 Å", "Bader_charge_e": 2.01}]}, {"line": "Si 2p", "atom": "Si2", "which": "the defect's own Si", "neighbours_in_r²SCAN": "4 O at 1.63 to 1.71 Å", "Bader_charge_in_r²SCAN_e": 3.16, "against": "the line of Si_Hf(0) in the same crystal", "shift_eV": {"r²SCAN": -0.31, "HSE06": -0.33, "PBEsol": -0.29}, "agreement_between_methods": "The three methods agree on the sign. They span 0.04 eV, or 13% of their mean size.", "parts_in_r²SCAN_eV": {"initial_state": -0.33, "screening": 0.02}, "alignment_and_images_included_in_r²SCAN_eV": -0.16, "reference_sites_in_r²SCAN": [{"neighbours": "4 O at 1.64 to 1.73 Å", "Bader_charge_e": 3.15}]}, {"line": "O 1s", "atom": "O3", "which": "the O whose bonds the defect changes most, or one of several such, which is on or near a site of its own, 1.6 Å from the nearest part of the defect", "neighbours_in_r²SCAN": "1 Si at 1.63 Å, 1 Hf at 2.04 Å and 1 In at 2.23 Å", "Bader_charge_in_r²SCAN_e": -1.48, "against": "the line of O on the same kind of site in the perfect crystal", "shift_eV": {"r²SCAN": 0.61, "HSE06": 0.59, "PBEsol": 0.54}, "shift_from_the_mean_line_of_all_its_sites_eV": {"r²SCAN": 0.36, "HSE06": 0.33, "PBEsol": 0.3}, "agreement_between_methods": "The three methods agree on the sign. They span 0.07 eV, or 12% of their mean size.", "parts_in_r²SCAN_eV": {"initial_state": 0.15, "screening": 0.46}, "alignment_and_images_included_in_r²SCAN_eV": -0.22, "reference_sites_in_r²SCAN": [{"share": 0.5, "neighbours": "4 Hf at 2.14 to 2.25 Å", "Bader_charge_e": -1.35, "shift_from_the_mean_eV": 0.24}, {"is_this_atom's": true, "share": 0.5, "neighbours": "3 Hf at 2.04 to 2.14 Å", "Bader_charge_e": -1.29, "shift_from_the_mean_eV": -0.24}]}], "structure_in_r²SCAN": {"shape": "One In lies on a 7-fold site of Hf, with 7 O at 2.08 to 2.39 Å. One Si lies 0.54 Å from a 7-fold site of Hf, with 4 O at 1.63 to 1.71 Å. Those two atoms are 2.97 Å apart.", "largest_force_eV_per_Å": 0.02, "triplet_above_the_closed_shell_at_this_structure_and_k_point_eV": 4.68, "nearest_and_most_shifted_atoms": {"columns": "atom, x, y and z (Å from the defect's middle), Bader charge (e), and initial-state shift (eV; Hf 4f, In 3d, O 1s and Si 2p) from its own site in the perfect crystal, or for one of the defect's own atoms from its reference", "rows": ["In1 -0.948 0.155 -1.134 +2.00 +0.38", "Si2 0.948 -0.155 1.134 +3.16 -0.33", "O3 -0.307 0.854 0.880 -1.48 +0.15", "O4 0.340 -1.526 1.858 -1.50 +0.36", "O5 0.969 -0.779 -0.454 -1.46 +0.30", "O6 1.981 0.785 2.123 -1.51 +0.14", "O7 0.208 1.716 -1.888 -1.28 -0.38", "O8 -1.670 -1.291 -2.540 -1.33 -0.14", "O9 -2.081 -1.384 0.100 -1.34 -0.17", "O10 -2.608 1.347 -0.113 -1.35 -0.39", "O11 -2.188 1.288 -2.830 -1.34 -0.46", "O12 2.694 1.434 -0.280 -1.30 -0.70", "O13 2.766 -1.521 2.874 -1.30 -0.80", "O14 3.318 -1.486 -0.038 -1.31 -0.95", "O15 -0.719 1.719 3.401 -1.29 -0.15", "Hf16 1.089 -2.388 3.703 +2.64 -0.24", "Hf17 3.682 -2.802 1.479 +2.65 -0.52", "Hf18 4.114 0.175 -1.124 +2.65 -0.40", "Hf19 1.901 2.794 -1.593 +2.63 -0.48"]}, "references": {"In_Hf(-1)": "One In lies on a 7-fold site of Hf, with 7 O at 2.10 to 2.39 Å.", "Si_Hf(0)": "One Si lies 0.52 Å from a 7-fold site of Hf, with 4 O at 1.64 to 1.73 Å."}, "primitive_cell_Å": ["5.1136 0.0000 -0.0068", "0.0000 5.1816 0.0000", "-0.8647 0.0000 5.2237"], "supercell_matrix": [[-1, 2, -1], [1, 2, 1], [2, -1, -1]], "nearest_image_Å": 12.4}, "run_times": ["r²SCAN relaxation in VASP, with core levels and a triplet's single point, 3 runs (144 atoms): 533 to 991 s each on 16 vCPUs (AMD EPYC, Intel Xeon).", "r²SCAN relaxation of the perfect cell in VASP, with core levels and Bader charges (144 atoms): 341 s on 16 vCPUs (AMD EPYC).", "r²SCAN single point in VASP, and its Bader charges in critic2, 4 runs (144 atoms): 196 to 371 s each on 16 vCPUs (AMD EPYC, Intel Xeon).", "r²SCAN single points without a core hole and with each, in VASP, from a semilocal warm-up, 4 runs (144 atoms): 379 to 951 s each on 16 vCPUs (AMD EPYC, Intel Xeon).", "HSE06 single point without a core hole, in VASP, from a semilocal warm-up, 4 runs (144 atoms): 1,096 to 2,164 s each on 16 vCPUs (AMD EPYC, Intel Xeon).", "HSE06 single point with a core hole, in VASP, from a semilocal warm-up, 7 runs (144 atoms): 1,254 to 2,163 s each on 16 vCPUs (AMD EPYC, Intel Xeon).", "PBEsol single points without a core hole and with each, in VASP, from a semilocal warm-up, 4 runs (144 atoms): 199 to 549 s each on 16 vCPUs (AMD EPYC, Intel Xeon).", "PBEsol single point without a core hole, in VASP, from a semilocal warm-up (144 atoms): 222 s on 16 vCPUs (AMD EPYC)."]}